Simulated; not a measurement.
{"formula": "ZnMnAlS4", "space_group": "Imma", "property": "magnetic ground state among collinear orders", "method": {"name": "r²SCAN", "program": "dft", "known_error": "On metals of V to Ni other than oxides and halides in our tests, it told rightly whether a magnet has a net moment or is an antiferromagnet in 82 of 96, made strong magnets' net moments 14% too large on average, and gave moments to 13 of 22 that have no magnetic order. Its competing phases and elements may have used one too. Put on one zero, their energies agreed within 0.13 meV per atom in nine of ten, but about one magnetic run in fifty ended in another state."}, "notes": ["The moments are spins alone, and a site's is that within a sphere whose radius is about 0.4 of its atom's shortest bond.", "A label such as S2 counts that element's sites, in the structure's order.", "The polarisation is averaged over about 0.1 eV.", "Without a U, r²SCAN can turn an insulating sulfide or selenide with moments into a metal, as r²SCAN did GaV₄S₈ in our tests, though most such metals had no gap in HSE06 either.", "r²SCAN can give a metal moments that are too large, or that the real one lacks, and can choose the wrong order."], "caution": "Some of these results are doubtful; see the notes after them.", "structure": {"cell": {"a": 7.153, "b": 7.178, "c": 9.914}, "sites": [["Zn", "4e", 0, 0.25, 0.626], ["Mn", "4c", 0.25, 0.25, 0.25], ["Al", "4a", 0, 0, 0], ["S", "8h", 0, 0.0151, 0.2407], ["S", "8i", 0.2291, 0.25, 0.0068]], "relaxed_in": "r²SCAN", "starting_structure": "a calculated one from the Alexandria database"}, "values": {"magnetic_order": "ferromagnetic", "kind_of_order_is_decided_in_this_method": true, "net_moment_μB_per_formula_unit": 4.0, "magnetisation_T": 0.37, "site_moments_μB": {"Mn": 3.77, "S2": -0.03}, "spin_polarisation_at_fermi_level_percent": 100, "whole_band_gap_of_the_insulating_spin_eV": 1.41, "list_of_orders": [{"order": "parallel spins", "energy_meV_per_magnetic_atom": 0}, {"order": "spins opposed in none of the Mn–Mn pairs at 3.58 Å, 1/4 at 6.12 Å and half at 7.18 Å", "energy_meV_per_magnetic_atom": 18.5}, {"order": "spins opposed in none of the Mn–Mn pairs at 3.58 Å, half at 6.12 Å and all at 7.18 Å", "energy_meV_per_magnetic_atom": 29}, {"order": "spins opposed in all of the Mn–Mn pairs at 3.58 Å, all at 6.12 Å and none at 7.18 Å", "energy_meV_per_magnetic_atom": 37}]}, "ground_state": {"method": "r²SCAN", "program": "dft", "energy_above_hull_meV_per_atom": 23}, "notes_on_the_results": {"notes": ["By their coarse meshes of k-points, the list's energies can be several meV off.", "This is the lowest state found from 11 collinear starts. The list's distances and energies, per Mn, are from rougher runs with fewer k-points, on the structure relaxed from parallel spins. With the two compared states relaxed and with the full k-points, the best other state of short period lies 28 meV per Mn higher. An order that turns over less often, as with two layers up and two down, lies closer to parallel spins, at +14.8 meV per Mn with the full k-points, but isn't counted as the best other state. The list leaves out further states, from +53 up.", "It is a half-metal, with its gap in the minority spin."]}}